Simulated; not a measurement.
{"formula": "MgGeN2", "space_group": "Pna2_1", "property": "Seebeck coefficient against doping and temperature", "of": {"carriers": "holes"}, "method": {"name": "Boltzmann equation at a constant relaxation time, on r²SCAN's bands with spin–orbit coupling", "program": "The DFT code and BoltzTraP2 26.3.1", "known_error": "In our only tests with gaps over 1 eV in r²SCAN, on three oxides and TiCoSb, whose gaps reach 2.2 eV, it fell short of all 14 measured coefficients, typically by a third."}, "notes": ["BoltzTraP2 interpolated the bands from 123 k-points that symmetry leaves distinct, and misses further points near the edges by about 2 meV.", "Each mass is that of one parabolic band with as many holes and the same conductivity or Seebeck coefficient.", "The values without an axis are for grains of all orientations side by side.", "While one sign of carrier conducts, the coefficient depends on how the relaxation time changes with energy, and not on its length. The second set of values has scattering in proportion to the density of states, which in doped crystals missed measurements by more, nearly always falling short, and sometimes had the wrong sign.", "Doping only moves the Fermi level in the static crystal's bands, which is crude at 10²¹ per cm³. Phonon drag and polarons are left out, and whether the crystal can be so doped or so heated isn't calculated.", "The remaining notes are on the crystal's structure and ground state.", "The gap in r²SCAN is typically 20 to 30% too narrow, by our tests."], "structure": {"cell": {"a": 5.498, "b": 6.606, "c": 5.171}, "sites": [["Mg", "4a", 0.0849, 0.1234, 0], ["Ge", "4a", 0.0736, 0.6258, 0.0078], ["N", "4a", 0.0598, 0.6066, 0.3673], ["N", "4a", 0.1006, 0.1439, 0.406]], "relaxed_in": "r²SCAN", "starting_structure": "a calculated one from the Materials Project"}, "values": {"net_doping_per_cm3": [1e+18, 1e+19, 1e+20, 1e+21], "seebeck_coefficient_microvolt_per_K": {"300 K": [546, 350, 174, 85], "600 K": [692, 495, 304, 153], "900 K": [781, 582, 387, 208]}, "seebeck_coefficient_with_scattering_by_density_of_states_microvolt_per_K": {"300 K": [473, 277, 100, -2], "600 K": [588, 390, 198, 39], "900 K": [671, 472, 276, 95]}, "seebeck_coefficient_by_axis_microvolt_per_K": {"a": {"300 K": [603, 407, 232, 95], "600 K": [739, 541, 347, 172], "900 K": [812, 614, 417, 230]}, "b": {"300 K": [584, 388, 212, 111], "600 K": [736, 538, 345, 179], "900 K": [810, 612, 415, 229]}, "c": {"300 K": [532, 336, 156, 70], "600 K": [667, 470, 280, 135], "900 K": [758, 560, 365, 189]}}, "conductivity_over_relaxation_time_1e18_per_ohm_m_s": {"300 K": [0.026, 0.26, 2.3, 14], "600 K": [0.015, 0.15, 1.5, 11], "900 K": [0.0093, 0.093, 0.91, 7.7]}, "conductivity_over_relaxation_time_by_axis_1e18_per_ohm_m_s": {"a": {"300 K": [0.0078, 0.079, 0.82, 9.4], "600 K": [0.0074, 0.074, 0.74, 6.6], "900 K": [0.0054, 0.054, 0.53, 4.8]}, "b": {"300 K": [0.01, 0.1, 1.0, 10], "600 K": [0.0089, 0.089, 0.88, 7.9], "900 K": [0.0064, 0.064, 0.64, 5.8]}, "c": {"300 K": [0.059, 0.58, 4.9, 24], "600 K": [0.03, 0.3, 2.8, 18], "900 K": [0.016, 0.16, 1.6, 12]}}, "fermi_level_below_the_valence_band_top_eV": {"300 K": [-0.1, -0.04, 0.03, 0.15], "600 K": [-0.28, -0.16, -0.04, 0.1], "900 K": [-0.51, -0.33, -0.15, 0.04]}, "conductivity_mass_in_electron_masses": {"300 K": [1.1, 1.1, 1.2, 1.9], "600 K": [1.8, 1.8, 1.9, 2.6], "900 K": [3.0, 3.0, 3.1, 3.7]}, "seebeck_mass_in_electron_masses": {"300 K": [1.5, 1.5, 1.6, 3.0], "600 K": [2.3, 2.3, 2.4, 3.2], "900 K": [3.1, 3.1, 3.1, 3.4]}, "highest_power_factor_over_relaxation_time_1e10_W_per_m_K2_s": {"300 K": 10, "600 K": 25, "900 K": 33}, "doping_at_that_power_factor_per_cm3": {"300 K": 1e+21, "600 K": 1e+21, "900 K": 1e+21}, "seebeck_coefficient_at_that_power_factor_microvolt_per_K": {"300 K": 85, "600 K": 153, "900 K": 208}, "with_a_coefficient_of_at_least_100_microvolt_per_K": {"highest_power_factor_over_relaxation_time_1e10_W_per_m_K2_s": {"300 K": 8.9}, "doping_at_that_power_factor_per_cm3": {"300 K": 5e+20}, "seebeck_coefficient_at_that_power_factor_microvolt_per_K": {"300 K": 101}}, "gap_of_these_bands_eV": 3.35}, "ground_state": {"method": "r²SCAN", "program": "dft", "energy_above_hull_meV_per_atom": 0, "magnetic_order": "none"}, "notes_on_the_results": {"notes": ["The bands have a gap of 3.35 eV, against a gap of 3.35 eV without spin–orbit coupling.", "Within 0.3 eV of their top, the valence bands have maxima at Γ (one valley), at Γ (one valley, 0.09 eV lower), at the zone-boundary point k = (0, 0.5, 0.5) (one valley, 0.15 eV lower), at the zone-boundary point k = (0, 0.5, 0.5) (one valley, 0.21 eV lower) and further off at other points. Here k is in the reciprocal axes of the conventional cell. Valleys with a barrier of under 15 meV between them count as one.", "The highest power factor is sought among the dopings of 10¹⁷ to 10²¹ per cm³ that give the coefficient the carriers' own sign, and leave the Fermi level within 0.5 eV of the gap. At 300, 600 and 900 K it is still rising at one of those limits. At 300 K its coefficient is under 100 μV/K in size, so the carriers' own conduction of heat would leave a poor thermoelectric.", "The remaining notes are on the crystal's structure and ground state.", "An estimate puts this formula's other structure higher. It rests on a stored DFT result in the DFT code's r²SCAN+rVV10, shifted by a fit to the scale of the DFT code's r²SCAN. Only the shift depends on a structure that a learned potential relaxed."]}, "run_times": {"this_property": ["r²SCAN+SOC single point with band energies, 3 runs (16 atoms, 54 k-points): from 30 s (bands at 45 k-points) to 1.7 min (bands at 62 k-points) on 16 vCPUs, summing to 3.1 min.", "BoltzTraP2, band interpolation and Boltzmann transport (16 atoms, 18 bands, 123 irreducible k-points): 7 s on 4 vCPUs (Intel Xeon).", "BoltzTraP2, band interpolation and search for valleys (16 atoms, 18 bands, 123 irreducible k-points): 2 s on 4 vCPUs (Intel Xeon).", "Together these used 51 vCPU-minutes."]}}